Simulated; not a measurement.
{"formula": "Ca2Cu3", "space_group": "P-3m1", "property": "one free layer's structure and bands, and the energy to peel it off the crystal", "method": {"name": "r²SCAN+rVV10", "program": "dft", "known_error": "In our tests its exfoliation energies lay within the wide scatter of measurements for three crystals and 35% under the one measurement for a fourth, and of gapless layers only graphene has been compared, whose work function it put 0.3 eV too low."}, "notes": ["The layer's values leave out spin–orbit coupling.", "The layer was relaxed with about 14 Å of vacuum between its images, keeping its symmetry, and wasn't tested for distortions or unstable vibrations. Its cell is converged to about 0.3% by its stress, with any steps made between relaxations in fixed cells.", "The space group and the ground state are the bulk crystal's, as are the sizes of the errors in the later notes, though their warnings about the method hold for the layer too."], "caution": "Some of these results are doubtful; see the notes after them.", "structure": {"free_layer": {"layer_group_in_its_standard_setting": "p-3m1", "cell": {"a": 4.112, "b": 4.112, "gamma": 120.0}, "columns": ["element", "x", "y", "height_Å"], "atoms": [["Ca", 0.3333, 0.6667, -2.277], ["Ca", 0.6667, 0.3333, 2.277], ["Cu", 0.6667, 0.3333, -0.507], ["Cu", 0.0, 0.0, 0.0], ["Cu", 0.3333, 0.6667, 0.507]], "relaxed_in": "r²SCAN+rVV10"}, "bulk_crystal": {"cell": {"a": 4.101, "c": 8.006}, "sites": [["Ca", "2d", "1/3", "2/3", 0.2921], ["Cu", "1a", 0, 0, 0], ["Cu", "2d", "1/3", "2/3", 0.9415]], "relaxed_in": "r²SCAN+rVV10", "starting_structure": "a calculated one from the Alexandria database"}}, "values": {"exfoliation_energy_meV_per_Å2": 59.5, "exfoliation_energy_meV_per_atom": 173, "layer_band_gap_eV": 0.0, "layer_states_at_fermi_level_per_eV_per_atom": 0.61, "layer_work_function_eV": 2.93, "layer_magnetic_order": "none", "layer_thickness_between_outermost_nuclei_Å": 4.55, "layer_strain_when_freed_percent": 0.3, "layer_spacing_in_the_crystal_Å": 8.01, "shortest_contact_between_layers_Å": 4.09}, "ground_state": {"method": "r²SCAN+rVV10", "program": "dft", "energy_above_hull_meV_per_atom": 41, "magnetic_order": "none"}, "notes_on_the_results": {"notes": ["Those differ slightly, which adds to the error of any difference between the runs, and can by itself fail a check.", "The shortest contact between the crystal's layers is Ca–Ca, which may be partly a chemical bond, unlike those in the van der Waals crystals of our tests.", "The remaining notes are on the crystal's structure and ground state.", "Another structure of this formula, one from Alexandria in space group Cmce, lies 31 meV per atom below the crystal."]}, "run_times": {"this_property": ["r²SCAN+rVV10 single point, 4 runs (5 atoms, 1,764 k-points): 24 to 51 s each on 4 vCPUs (Intel Xeon), summing to 2.5 min.", "r²SCAN+rVV10 single point (5 atoms, 1,764 k-points): 43 s on 16 vCPUs (Intel Xeon).", "r²SCAN+rVV10 single point, 4 runs (5 atoms, 196 k-points, cell with vacuum): from 26 s to 85 s (spin-polarised) on 4 vCPUs (Intel Xeon), summing to 3.6 min.", "r²SCAN+rVV10 relaxation in a fixed cell, 3 runs (5 atoms, 196 k-points, cell with vacuum): from 19 s (3 steps) to 48 s (5 steps) on 16 vCPUs, summing to 90 s.", "r²SCAN+rVV10 single point with band energies (5 atoms, 196 k-points, bands at 115 k-points, cell with vacuum): 16 s on 16 vCPUs (Intel Xeon).", "Together these used 64 vCPU-minutes."]}}